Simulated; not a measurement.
{"formula": "CuSn3As4", "space_group": "Pmn2_1", "property": "Bader charges", "method": {"name": "r²SCAN+rVV10, with Bader's analysis of the density", "program": "our DFT code", "known_error": "In our tests on over 100 crystals, our DFT code's and VASP's mean charges of an element differed by 0.01 e in the median, and by about 0.3 e at most, in perchlorates, where our DFT code's match a calculation with all the electrons."}, "notes": ["A Bader charge is not an oxidation state: in a salt it's usually smaller, and in an alloy it also counts how the atoms share the space.", "Our own script averages the atoms' charges, and gives any maximum of the density on a bond between two like atoms of a non-metal or metalloid to those atoms.", "Electrons between the atoms, as in an electride, count as an atom's unless the density has a maximum there.", "The values leave out spin–orbit coupling."], "structure": {"cell": {"a": 8.894, "b": 6.991, "c": 6.755}, "sites": [["Cu", "2a", 0, 0.1741, 0], ["Sn", "2a", 0, 0.8147, 0.4931], ["Sn", "4b", 0.2492, 0.3257, 0.492], ["As", "2a", 0, 0.1695, 0.3492], ["As", "2a", 0, 0.8538, 0.886], ["As", "4b", 0.226, 0.313, 0.8833]], "relaxed_in": "r²SCAN+rVV10", "starting_structure": "a calculated one from the Alexandria database"}, "values": {"mean_charges_e": {"Cu": 0.22, "Sn": 0.73, "As": -0.6}, "mean_basin_volumes_Å3": {"Cu": 16.2, "Sn": 25.8, "As": 29.1}}, "ground_state": {"method": "r²SCAN+rVV10", "program": "our DFT code", "energy_above_hull_meV_per_atom": 68, "magnetic_order": "none"}, "run_times": {"this_property": ["Our DFT code, r²SCAN+rVV10 single point with Bader charges (16 atoms, 200 k-points): 50 s on 16 vCPUs (Intel Xeon)."]}}